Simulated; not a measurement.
{"formula": "GdLu3S6", "space_group": "P2_1/m", "property": "magnetic ground state among collinear orders", "method": {"name": "r²SCAN", "program": "dft", "known_error": "On compounds whose moments are Gd's in our tests, it told rightly whether a magnet has a net moment or is an antiferromagnet in 74 of 88, and gave a net moment to 14 of the 68 antiferromagnets. Its competing phases and elements may have used one too. Put on one zero, their energies agreed within 0.13 meV per atom in nine of ten, but about one magnetic run in fifty ended in another state."}, "notes": ["The moments are spins alone, and a site's is that within a sphere whose radius is about 0.4 of its atom's shortest bond.", "A label such as S1 counts that element's sites, in the structure's order.", "The gap in r²SCAN is typically 20 to 30% too narrow, by our tests."], "caution": "Some of these results are doubtful; see the notes after them.", "values": {"magnetic_order": "ferromagnetic", "kind_of_order_is_decided_in_this_method": false, "net_moment_μB_per_formula_unit": 7.0, "magnetisation_T": 0.37, "site_moments_μB": {"Gd": 6.99, "S1": -0.03}, "list_of_orders": [{"order": "spins opposed in none of the Gd–Gd pairs at 3.88 Å, none at 4.53 Å, none at 7.46 Å and all at 10.17 Å", "energy_meV_per_magnetic_atom": 0.0}, {"order": "parallel spins", "energy_meV_per_magnetic_atom": 0}, {"order": "spins opposed in none of the Gd–Gd pairs at 3.88 Å, none at 4.53 Å, all at 7.46 Å and none at 10.17 Å", "energy_meV_per_magnetic_atom": 0.0}, {"order": "spins opposed in none of the Gd–Gd pairs at 3.88 Å, none at 4.53 Å, all at 7.46 Å and all at 10.17 Å", "energy_meV_per_magnetic_atom": 0.0}, {"order": "spins opposed in all of the Gd–Gd pairs at 3.88 Å, half at 4.53 Å, half at 7.46 Å and half at 10.17 Å", "energy_meV_per_magnetic_atom": 0.7}]}, "structure": {"cell": {"a": 10.881, "b": 3.884, "c": 11.114, "beta": 109.04}, "sites": [["Gd", "2e", 0.0472, 0.25, 0.1941], ["Lu", "2e", 0.161, 0.25, 0.5859], ["Lu", "2e", 0.4383, 0.25, 0.333], ["Lu", "2e", 0.6815, 0.25, 0.0014], ["S", "2e", 0.1153, 0.25, 0.9635], ["S", "2e", 0.3948, 0.25, 0.5602], ["S", "2e", 0.4769, 0.25, 0.1126], ["S", "2e", 0.7379, 0.25, 0.7728], ["S", "2e", 0.8038, 0.25, 0.2507], ["S", "2e", 0.9188, 0.25, 0.5945]], "relaxed_in": "r²SCAN", "starting_structure": "a measured one from the Crystallography Open Database"}, "ground_state": {"method": "r²SCAN", "program": "dft", "energy_above_hull_meV_per_atom": 3}, "notes_on_the_results": {"notes": ["By their coarse meshes of k-points, the list's energies can be several meV off.", "The lowest orders that were compared lie within 1 meV per magnetic atom of each other, so in this method the crystal would order only below about 10 K, if at all, unless other pairs of spins couple more strongly.", "The magnetic order is undecided, since the lowest states are too close to rank with confidence. One of them has opposed spins and no net moment, and the values are for another.", "This is the lowest state found from nine collinear starts. The list's distances and energies, per Gd, are from rougher runs with fewer k-points, on the structure relaxed from parallel spins. With the full k-points, and relaxed only where that promised a gain, the best other state lies within 0.1 meV per Gd of it. The gap depends on the order: in r²SCAN and on the same k-points, another state, with opposed spins and no net moment, has a gap that is 0.05 eV wider. The list leaves out further states, from +0.3 up."]}}